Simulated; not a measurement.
{"formula": "Fe5Al6", "space_group": "Immm", "property": "surface energy and work function", "of": {"face": "(1 0 0)", "termination": "Fe5Al6, with Fe5Al6 at 1.97 Å beneath it as cut"}, "method": {"name": "r²SCAN on a slab", "program": "dft", "known_error": "In our r²SCAN tests on four faces of Fe and Ni, work functions were 0.25 to 1.0 eV too low, and Fe's mean surface energy matched measurement; other magnets' are untested."}, "notes": ["The slab was started in the crystal's magnetic order, and no other was tried at the face.", "The surface stress is rough: in our test on one face of a metal, it went from 0.8 to 1.9 N/m with the mesh and the thickness.", "The moments are sizes, for each element's outermost atoms, however deep those lie. Each is within a sphere whose radius is about 0.4 of its atom's shortest bond, so a change in that bond at the face changes the value by that alone.", "The slab is bare and stoichiometric. A learned potential (PET-OMat) chose its cut and starting positions, from which r²SCAN relaxed it. A reconstruction may have been missed, and no other thickness was tried.", "The remaining notes are on the crystal's structure and ground state.", "r²SCAN puts the magnetic metals Cr, Fe and Co too low in energy beside many of their compounds, so one that has been made can seem unstable, most of all where that element is among its competing phases.", "r²SCAN can give a metal moments that are too large, or that the real one lacks, and can choose the wrong order."], "caution": "The crystal's structure or ground state is in some doubt; see the notes after the results.", "structure": {"cell": {"a": 3.947, "b": 6.46, "c": 11.449}, "sites": [["Fe", "2a", 0, 0, 0], ["Fe", "4i", 0, 0, 0.3117], ["Fe", "4j", 0.5, 0, 0.1483], ["Al", "4h", 0, 0.2058, 0.5], ["Al", "8l", 0, 0.2752, 0.1626]], "relaxed_in": "r²SCAN", "starting_structure": "a calculated one from the Alexandria database", "slab": {"atoms": 132, "thickness_A": 11.8, "surface_cell": {"a": 12.92, "b": 13.16, "gamma": 60.5}}}, "values": {"surface_energy_J_per_m2": 1.69, "work_function_eV": 4.47, "tensile_surface_stress_averaged_over_directions_N_per_m": 2.2, "outer_atoms_move_out_from_slab_middle_A": {"Fe": {"least": -0.22, "greatest": 0.0}, "Al": 0.12}, "moment_within_spheres_of_topmost_atoms_μB": {"Fe": {"least": 2.41, "greatest": 2.72}}, "their_moment_within_spheres_in_the_crystal_μB": {"Fe": {"least": 1.78, "greatest": 2.47}}}, "ground_state": {"method": "r²SCAN", "program": "dft", "energy_above_hull_meV_per_atom": 48, "magnetic_order": "antiferromagnetic"}, "notes_on_the_results": {"notes": ["The cut breaks 27.0 Fe–Al (2.45 to 2.74 Å), 16.2 Al–Al (2.71 to 2.87 Å) and 10.8 Fe–Fe (2.60 to 2.72 Å) bonds per nm², for the two new faces together.", "The remaining notes are on the crystal's structure and ground state.", "In its magnetic order, a distortion shifts atoms by up to 0.03 Å, which is averaged out in the structure that is given."]}, "run_times": {"this_property": ["The learned potential PET-OMat, first guess at the structure, which DFT may not use (22 atoms): 9 s on 4 vCPUs (AMD EPYC).", "The learned potential PET-OMat, screening and relaxations of candidate slabs, 5 runs: from 13 s (at most 96 atoms) to 4.0 min (at most 96 atoms, 9 faces) on 16 vCPUs (AMD EPYC), summing to 11 min.", "r²SCAN relaxation in a fixed cell, 3 runs (spin-polarised, cell with vacuum): from 62 s (44 atoms, 30 k-points, 6 steps) to 4.5 min (132 atoms, 9 k-points, 6 steps) on 16 vCPUs (AMD EPYC), summing to 9.8 min.", "r²SCAN single point, 6 runs (spin-polarised): from 79 s (44 atoms, 70 k-points, cell with vacuum) to 7.3 min (132 atoms, 25 k-points, cell with vacuum) on 16 vCPUs (AMD EPYC), summing to 21 min.", "Together these used 11 vCPU-hours.", "These runs were for 3 cuts of its faces together."]}}